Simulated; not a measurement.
{"formula": "BiCuO2", "space_group": "C2/m", "property": "relaxed structure and formation energy", "method": {"name": "r²SCAN", "program": "dft", "known_error": "On oxides and halides in our tests, it missed measured formation enthalpies by 0.07 eV per atom and volumes by 1% on average. Its competing phases and elements may have used one too. Put on one zero, their energies agreed within 0.13 meV per atom in nine of ten, but about one magnetic run in fifty ended in another state."}, "notes": ["The values with spin–orbit coupling rest on a further run, with no atom moved. All the others leave it out. In our tests on four compounds of Pb, formation energies lay 0.12 eV per atom below measured enthalpies on average without the coupling, and 0.03 below with it.", "The hull is built from a list of measured and predicted phases of these elements, in the same method. Most of those were relaxed by a learned potential and then loosely by DFT, which in a few left the potential's cell as it was.", "In our tests the cohesive energies of 22 transition metals missed by 0.4 eV per atom on average, and a compound carries its elements' errors in proportion.", "Without spin–orbit coupling, which lowers free atoms of Tl, Pb, Bi and Po, the cohesive energy is too high.", "A label such as Cu1 counts that element's sites, in the structure's order.", "The formation energy is relative to rhombohedral Bi, fcc Cu and O₂ molecules.", "r²SCAN binds monovalent Cu in oxides too weakly against divalent Cu and the metal, by about 0.1 eV for each Cu atom in our test against measurement. So it makes Cu₂O unstable against CuO and Cu, though the real one is stable.", "r²SCAN puts Cu's and Ag's filled d levels too high, so such a compound's gap is typically 0.8 to 1.5 eV too narrow, and can close.", "With spin–orbit coupling a gap in r²SCAN is usually too narrow, so it needn't be nearer the real one than the gap without."], "caution": "Some of these results are doubtful; see the notes after them.", "values": {"formation_energy_eV_per_atom": -0.917, "energy_above_hull_meV_per_atom": 100, "cohesive_energy_eV_per_atom": 3.88, "band_gap_eV": 1.16, "gap_is_direct": false, "least_direct_gap_eV": 1.61, "density_g_per_cm3": 7.35, "volume_Å3_per_atom": 17.19, "magnetic_order": "none", "formation_energy_with_spin_orbit_eV_per_atom": -0.806, "band_gap_with_spin_orbit_eV": 0.97, "least_direct_gap_with_spin_orbit_eV": 1.42, "dimensions_of_bonding": 3, "is_polar": false, "nearest_neighbours_Å": {"Cu–O": 1.8, "Bi–O": 2.16}, "neighbours": {"Bi": "6 O (5 at 2.16 to 2.46 and 1 at 3.03 Å)", "Cu1": "2 O at 1.81 Å (180° apart)", "Cu2": "2 O at 1.80 Å (180° apart)", "O1": "1 Cu at 1.81 Å and 3 Bi (2 at 2.26 and 1 at 3.03 Å)", "O2": "1 Cu at 1.80 Å and 3 Bi (1 at 2.16 and 2 at 2.46 Å)"}, "shortest_distances_of_other_pairs_Å": {"Bi–Cu": 3.48, "Bi–Bi": 3.59, "Cu–Cu": 3.59}, "lowest_mixture_of_other_formulas": [{"formula": "Bi2CuO4", "space_group": "P4/ncc", "share_of_atoms": 0.875, "formation_energy_eV_per_atom": -1.162, "structure_is_from": "the Materials Project"}, {"formula": "Cu", "share_of_atoms": 0.125}], "energy_above_that_mixture_meV_per_atom": 100}, "structure": {"cell": {"a": 11.408, "b": 3.594, "c": 6.799, "beta": 99.35}, "sites": [["Bi", "4i", 0.2442, 0, 0.7363], ["Cu", "2a", 0, 0, 0], ["Cu", "2d", 0, 0.5, 0.5], ["O", "4i", 0.1515, 0, 0.1294], ["O", "4i", 0.3415, 0, 0.4897]], "relaxed_in": "r²SCAN", "before_relaxation": {"source": "a calculated one from the Alexandria database", "space_group": "C2/m", "cell": {"a": 11.626, "b": 3.662, "c": 6.691, "beta": 99.79}, "sites": [["Bi", "4i", 0.2426, 0, 0.7406], ["Cu", "2a", 0, 0, 0], ["Cu", "2d", 0, 0.5, 0.5], ["O", "4i", 0.1557, 0, 0.1065], ["O", "4i", 0.3425, 0, 0.4844]]}}, "notes_on_the_results": {"notes": ["DFT reaches this structure both by itself and after a learned potential has taken the relaxation's first steps. Its relaxation looked for no distortion of lower symmetry, except any that an order of spins or orbitals brings. A separate calculation of its harmonic phonons, in the same method, gave an imaginary mode. That may mean that the crystal would distort at 0 K. These values are for the structure as given.", "Through its 6 O, Bi shares edges with 6 Bi. That count leaves out Cu.", "Another structure of this formula, one from the Materials Project in space group P2_1/m, lies 51 meV per atom below the crystal. That structure has a formation energy of −0.968 eV per atom and 16.1 Å³ per atom, and is listed with 8 atoms in its primitive cell. On its own mesh of k-points, that structure's gap is 1.2 eV in r²SCAN.", "No lower state came from starting with parallel or opposed spins.", "The band gap is indirect, from a point near k = (1, 0.44, 0) to Γ. The least direct gap lies at Γ. Here k is in the reciprocal axes of the conventional cell."]}, "run_times": {"relaxation_and_ground_state": ["The learned potential PET-MAD, first guess at the structure, which DFT may not use (8 atoms): 11 s on 4 vCPUs (AMD EPYC).", "r²SCAN single point, 6 runs (8 atoms): from 5 s (48 k-points, light settings) to 13 s (324 k-points) on 4 vCPUs (AMD EPYC), summing to 51 s.", "r²SCAN relaxation, 2 runs (8 atoms, 80 k-points): 13 s (6 steps) and 15 s (9 steps) on 4 vCPUs (AMD EPYC).", "r²SCAN single point with band energies, 3 runs (8 atoms, 80 k-points): from 9 s (bands at 42 k-points) to 15 s (bands at 142 k-points) on 4 vCPUs (AMD EPYC), summing to 33 s.", "r²SCAN+SOC single point with band energies (8 atoms, 48 k-points, bands at 12 k-points): 15 s on 4 vCPUs (AMD EPYC).", "r²SCAN+SOC single point with band energies (8 atoms, 48 k-points, with a search for the band edges over many further k-points): 8 s on 16 vCPUs (AMD EPYC).", "Together these used 11 vCPU-minutes."]}}